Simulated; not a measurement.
{"formula": "Na2YSbSe4", "space_group": "P2/m", "property": "spin–orbit splittings at the band edges", "method": {"name": "r²SCAN with spin–orbit coupling", "program": "dft", "known_error": "In our tests on 11 semiconductors with no atom heavier than tellurium, r²SCAN's split-off energies were typically 5% under the measured ones (in Carrier and Wei, arXiv:cond-mat/0403409), while its gaps are usually too narrow, and its spin splittings have had only one test against measurement (Sakano et al., arXiv:1205.3005)."}, "notes": ["The bands, and so the gap, were made self-consistent with spin–orbit coupling, with no atom moved.", "The crystal has an inversion, which with time reversal keeps every level twofold, so no band's spins are split.", "Coordinates of k are in the reciprocal axes of the conventional cell.", "The remaining notes are on the crystal's structure and ground state.", "The gap in r²SCAN+rVV10 is typically 20 to 30% too narrow, by our tests."], "values": {"r²SCAN_gap_without_the_coupling_eV": 1.48, "r²SCAN_gap_with_the_coupling_eV": 1.42, "valence_top_at": "zone-boundary point k = (0, 0.5, 0)", "conduction_bottom_at": "zone-boundary point k = (0.5, 0, 0)", "valence_spin_splitting_meV": 0, "valence_spin_splitting_coefficient_α_eV_Å": 0, "conduction_spin_splitting_meV": 0, "conduction_spin_splitting_coefficient_α_eV_Å": 0}, "structure": {"cell": {"a": 7.165, "b": 4.105, "c": 7.27, "beta": 108.95}, "sites": [["Na", "1a", 0, 0, 0], ["Na", "1e", 0.5, 0.5, 0], ["Y", "1f", 0, 0.5, 0.5], ["Sb", "1g", 0.5, 0, 0.5], ["Se", "2m", 0.244, 0, 0.7328], ["Se", "2n", 0.2537, 0.5, 0.2652]], "relaxed_in": "r²SCAN+rVV10", "starting_structure": "a calculated one from the Alexandria database"}, "ground_state": {"method": "r²SCAN+rVV10", "program": "dft", "energy_above_hull_meV_per_atom": 12, "magnetic_order": "none"}, "notes_on_the_results": {"notes": ["Without the coupling, neither edge is a threefold level that lies clear of the other bands, so no split-off energy is given."]}, "run_times": {"this_property": ["r²SCAN single point, 2 runs (8 atoms): 14 s (54 k-points) and 27 s (200 k-points) on 4 vCPUs (Intel Xeon).", "r²SCAN single point with band energies, 3 runs (8 atoms, 54 k-points): from 19 s (bands at 22 k-points) to 34 s (bands at 114 k-points) on 4 vCPUs (Intel Xeon), summing to 75 s.", "r²SCAN+SOC single point with band energies (8 atoms, 54 k-points, with a search for the band edges over many further k-points): 9 s on 16 vCPUs (Intel Xeon).", "Together these used 10 vCPU-minutes."]}}